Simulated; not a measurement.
{"formula": "Ca8Rh3Pt2", "space_group": "Cmmm", "property": "Bader charges", "method": {"name": "r²SCAN, with Bader's analysis of the density", "program": "our DFT code", "known_error": "In our tests on over 100 crystals, our DFT code's and VASP's mean charges of an element differed by 0.01 e in the median, and by about 0.3 e at most, in perchlorates, where our DFT code's match a calculation with all the electrons."}, "notes": ["Sites are numbered by element in the order of the structure's list, and are given only where an element's atoms differ by 0.05 e or more.", "A Bader charge is not an oxidation state: in a salt it's usually smaller, and in an alloy it also counts how the atoms share the space.", "Our own script averages the atoms' charges, and gives any maximum of the density on a bond between two like atoms of a non-metal or metalloid to those atoms.", "Electrons between the atoms, as in an electride, count as an atom's unless the density has a maximum there.", "The values leave out spin–orbit coupling."], "structure": {"cell": {"a": 9.713, "b": 13.856, "c": 4.863}, "sites": [["Ca", "4i", 0, 0.1209, 0], ["Ca", "4i", 0, 0.3773, 0], ["Ca", "8q", 0.2486, 0.3785, 0.5], ["Rh", "2c", 0.5, 0, 0.5], ["Rh", "4g", 0.2578, 0, 0], ["Pt", "4j", 0, 0.2497, 0.5]], "relaxed_in": "r²SCAN", "starting_structure": "a calculated one from the Alexandria database"}, "values": {"mean_charges_e": {"Ca": 1.26, "Rh": -1.91, "Pt": -2.16}, "charges_of_unlike_sites_e": {"Rh1": -1.38, "Rh2": -2.18}, "mean_basin_volumes_Å3": {"Ca": 15.5, "Rh": 37.3, "Pt": 45.6}}, "ground_state": {"method": "r²SCAN", "program": "our DFT code", "energy_above_hull_meV_per_atom": 79, "magnetic_order": "none"}, "run_times": {"this_property": ["Our DFT code, r²SCAN single point with Bader charges (13 atoms, 250 k-points): 23 s on 16 vCPUs (Intel Xeon)."]}}